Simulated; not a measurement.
{"formula": "YbPdAl2", "space_group": "Cmcm", "property": "optical response and colour of a metal", "method": {"name": "r²SCAN", "program": "dft", "known_error": "In our tests on 21 metals, its reflectance near 633 nm missed the measured one by 4 percentage points in the median, but by 19 to 28 in copper, TiN and AuAl₂, and in an earlier test by 38 in VN."}, "notes": ["The spectrum is that of independent particles, without local fields or spin–orbit coupling. The free electrons' damping isn't calculated, but taken as 0.1 eV. The transitions between bands are smeared by 0.1 eV, and their lifetimes, which would smooth peaks and dips, are left out.", "A reflectance is a flat surface's at normal incidence, and the colour is that of its mirror reflection in daylight. They and ε are means over polarisations. The film is free-standing and has that mean ε, and the sunlight is AM1.5G. The sphere is far smaller than the wavelength, and a value for a range is a mean over photon energy. The dip is the lowest clear local minimum from 390 to 750 nm, and its place is only rough.", "Correlation, which makes the electrons of a narrow f band heavier, is left out, so the real plasma energies are probably lower. r²SCAN misplaces the f levels of Yb, so the transitions from or to them are unreliable.", "The lowest plasmon is taken as the first energy at which ε₁ rises through zero with an ε₂ under 2, or under 5 if that zero is sharp. The strongest peak of energy loss can lie far higher. Over 8 eV ε₁ often grazes zero, so the plasmon can be many eV wide, and another zero could have counted. Its energy hasn't been tested against measurement.", "The remaining notes are on the crystal's structure and ground state.", "r²SCAN binds trivalent Yb too weakly, by about 0.6 eV for each Yb atom beyond its usual error, and divalent YbCl₂ by 0.4, in our tests against measurement. It also puts Yb's filled 4f levels too high, which narrows the gap of a compound of divalent Yb or closes it."], "caution": "The crystal's structure or ground state is in some doubt; see the notes after the results.", "values": {"unscreened_plasma_energy_of_free_electrons_eV": 4.12, "least_unscreened_plasma_energy_over_polarisations_eV": 3.9, "polarisation_of_plasmon_and_onset": "none, as they are those of the mean ε", "lowest_plasmon_eV": 14.87, "interband_onset_eV": null, "reflectance_percent": {"450 nm": 49, "550 nm": 52, "633 nm": 56, "650 nm": 58}, "permittivity_at_633_nm": {"ε1": -4.1, "ε2": 14}, "dip_in_reflectance": {"wavelength_nm": 440, "reflectance_percent": 49}, "interband_ε2": {"0.5 eV": 103, "0.75 eV": 51, "1 eV": 29, "1.25 eV": 29, "1.5 eV": 20, "2 eV": 14, "3 eV": 14, "5 eV": 4.7}, "plasmonic_quality_−ε1/ε2_at_633_nm": 0.29, "colour_CIELAB": {"L*": 78, "a*": 1, "b*": 3, "C*": 3}, "sunlight_absorbed_by_an_opaque_piece_percent": 38, "daylight_through_a_10_nm_film_percent": 30, "width_of_hyperbolic_range_eV": 0.0, "absorption_of_a_small_sphere_in_water_um2_per_um3": {"400 to 700 nm": 19, "700 to 1350 nm": 5.6}, "mean_interband_ε2_from_800_to_2500_nm": 42}, "structure": {"cell": {"a": 4.249, "b": 10.005, "c": 7.141}, "sites": [["Yb", "4c", 0, 0.0651, 0.25], ["Pd", "4c", 0, 0.7846, 0.25], ["Al", "8f", 0, 0.3506, 0.0552]], "relaxed_in": "r²SCAN", "starting_structure": "a calculated one from the Materials Project"}, "ground_state": {"method": "r²SCAN", "program": "dft", "energy_above_hull_meV_per_atom": 8, "magnetic_order": "none"}, "notes_on_the_results": {"notes": ["The free electrons' plasma energy is 4.12 eV (4.1 along a, 3.9 along b and 4.3 along c). With the transitions between bands, the lowest plasmon lies at 14.87 eV, where the mean ε₁ rises through zero and ε₂, with the free electrons' part, is 0.59.", "The mean ε₂ of the transitions between bands is already over 1 at 0.3 eV, the lowest energy that is looked at, so no onset is given. A clear window, in which it stays under 1 just above the plasmon, is looked for only where the plasmon lies under 5 eV.", "At 633 nm, depending on the polarisation, it reflects 57% along a, 53% along b and 59% along c, a contrast of 6 points.", "The absorption of a small sphere of it in water has no strong, clear peak between 0.5 and 5 eV, but rises to 101 μm² per μm³ by 5 eV. The sphere's plasmon needs ε₁ near −3.5 and a small ε₂.", "From 3.48 eV to 3.98 eV, ε₁ is negative for one polarisation and positive for another, and that is the widest of several such stretches. But to count as hyperbolic it has to be larger in size than ε₂ in both, and no such range is 0.05 eV wide. Within that stretch it comes nearest at 3.80 eV, where ε is 0.80 + 7.9i along a, −4.5 + 5.8i along b and −0.21 + 13i along c.", "The remaining notes are on the crystal's structure and ground state.", "Spin–orbit coupling takes the ground state's density of states at the Fermi level from 0.82 to 1.76 per eV per atom. So large a change may come from a sharp peak, and is then unreliable."]}, "run_times": {"this_property": ["r²SCAN single point with independent-particle optics (8 atoms, 360 k-points, 65 empty bands): 9.2 min on 4 vCPUs (AMD EPYC)."]}}